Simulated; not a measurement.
{"formula": "Ba2HfZrN4", "space_group": "P4mm", "property": "Bader charges", "method": {"name": "r²SCAN, with Bader's analysis of the density", "program": "our DFT code", "known_error": "In our tests on over 100 crystals, our DFT code's and VASP's mean charges of an element differed by 0.01 e in the median, and by about 0.3 e at most, in perchlorates, where our DFT code's match a calculation with all the electrons."}, "notes": ["Sites are numbered by element in the order of the structure's list, and are given only where an element's atoms differ by 0.05 e or more.", "A Bader charge is not an oxidation state: in a salt it's usually smaller, and in an alloy it also counts how the atoms share the space.", "Our own script averages the atoms' charges, and gives any maximum of the density on a bond between two like atoms of a non-metal or metalloid to those atoms.", "The values leave out spin–orbit coupling.", "The remaining notes are on the crystal's structure and ground state.", "The gap in r²SCAN is typically 20 to 30% too narrow, by our tests."], "values": {"mean_charges_e": {"Ba": 1.39, "Hf": 2.26, "Zr": 2.22, "N": -1.81}, "charges_of_unlike_sites_e": {"N1": -1.8, "N2": -1.78, "N3": -1.84}, "mean_basin_volumes_Å3": {"Ba": 25.7, "Hf": 11.7, "Zr": 11.8, "N": 17.5}}, "structure": {"cell": {"a": 4.15, "c": 8.404}, "sites": [["Ba", "1a", 0, 0, 0], ["Ba", "1b", 0.5, 0.5, 0.3034], ["Hf", "1a", 0, 0, 0.5603], ["Zr", "1b", 0.5, 0.5, 0.7336], ["N", "1a", 0, 0, 0.3248], ["N", "1b", 0.5, 0.5, 0.9701], ["N", "2c", 0.5, 0, 0.6427]], "relaxed_in": "r²SCAN", "starting_structure": "a calculated one from the Open Quantum Materials Database"}, "ground_state": {"method": "r²SCAN", "program": "our DFT code", "energy_above_hull_meV_per_atom": 0, "magnetic_order": "none"}, "run_times": {"this_property": ["Our DFT code, r²SCAN single point with Bader charges (8 atoms, 294 k-points): 11 s on 4 vCPUs (AMD EPYC)."]}}